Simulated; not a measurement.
{"formula": "Mg3PN", "space_group": "R-3c", "property": "spin–orbit splittings at the band edges", "method": {"name": "r²SCAN with spin–orbit coupling", "program": "dft", "known_error": "In our tests on 11 semiconductors with no atom heavier than tellurium, r²SCAN's split-off energies were typically 5% under the measured ones (in Carrier and Wei, arXiv:cond-mat/0403409), while its gaps are usually too narrow, and its spin splittings have had only one test against measurement (Sakano et al., arXiv:1205.3005)."}, "notes": ["The bands, and so the gap, were made self-consistent with spin–orbit coupling, with no atom moved.", "The crystal has an inversion, which with time reversal keeps every level twofold, so no band's spins are split.", "The remaining notes are on the crystal's structure and ground state.", "The gap in r²SCAN is typically 20 to 30% too narrow, by our tests."], "values": {"r²SCAN_gap_without_the_coupling_eV": 2.09, "r²SCAN_gap_with_the_coupling_eV": 2.09, "valence_top_at": "Γ", "conduction_bottom_at": "Γ", "valence_spin_splitting_meV": 0, "valence_spin_splitting_coefficient_α_eV_Å": 0, "conduction_spin_splitting_meV": 0, "conduction_spin_splitting_coefficient_α_eV_Å": 0}, "structure": {"cell": {"a": 5.902, "c": 14.311}, "sites": [["Mg", "18e", 0.4481, 0, 0.25], ["P", "6a", 0, 0, 0.25], ["N", "6b", 0, 0, 0]], "relaxed_in": "r²SCAN", "starting_structure": "a calculated one from the Alexandria database"}, "ground_state": {"method": "r²SCAN", "program": "dft", "energy_above_hull_meV_per_atom": 0, "magnetic_order": "none"}, "notes_on_the_results": {"notes": ["Without the coupling, the valence edge at Γ has three levels within 199 meV. With it, the second pair of levels there lies 186 meV lower than the first, and the third 217 meV lower. The closest fit to one threefold level has a split-off energy of 44 meV. That doesn't count as a value, since unrelated levels can fit so small an energy by chance.", "Without the coupling, the conduction edge isn't a threefold level that lies clear of the other bands, so it gets no split-off energy."]}, "run_times": {"this_property": ["r²SCAN+SOC single point with band energies (10 atoms, 4×4×4 k-mesh, with a search for the band edges over many further k-points): 8 s on 16 vCPUs (AMD EPYC)."]}}